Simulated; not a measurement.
{"formula": "Ag4Mg2F9", "space_group": "C2/c", "property": "relaxed structure and formation energy", "method": {"name": "r²SCAN", "program": "dft", "known_error": "On oxides and halides in our tests, it missed measured formation enthalpies by 0.07 eV per atom and volumes by 1% on average. Its competing phases and elements may have used any of our builds. Put on one zero, their energies agreed within 0.13 meV per atom in nine of ten, but about one magnetic run in fifty ended in another state."}, "notes": ["The hull is built from a list of measured and predicted phases of these elements, in the same method. Most of those were relaxed by a learned potential and then loosely by DFT, which in a few left the potential's cell as it was.", "In our tests the cohesive energies of 22 transition metals missed by 0.4 eV per atom on average, and a compound carries its elements' errors in proportion.", "The states at the Fermi level are averaged over about 0.1 eV.", "A label such as Ag1 counts that element's sites, in the structure's order.", "The formation energy is relative to fcc Ag, hcp Mg and F₂ molecules.", "Our list of phases has no other structure of this formula, so none was compared.", "Without a U, r²SCAN can turn an insulating oxide or halide with moments into a metal.", "r²SCAN can give a metal moments that are too large, or that the real one lacks, and can choose the wrong order."], "caution": "Some of these results are doubtful; see the notes after them.", "structure": {"cell": {"a": 10.009, "b": 5.7, "c": 14.678, "beta": 96.02}, "sites": [["Ag", "8f", 0.1641, 0.0164, 0.1923], ["Ag", "8f", 0.1761, 0.0302, 0.483], ["Mg", "8f", 0.0048, 0.4889, 0.8484], ["F", "4e", 0, 0.762, 0.25], ["F", "8f", 0.0013, 0.1997, 0.4058], ["F", "8f", 0.1278, 0.3776, 0.2562], ["F", "8f", 0.1399, 0.3296, 0.5997], ["F", "8f", 0.1601, 0.3583, 0.9223]], "relaxed_in": "r²SCAN", "before_relaxation": {"source": "a calculated one from the Alexandria database", "space_group": "C2/c", "cell": {"a": 10.07, "b": 5.808, "c": 15.324, "beta": 96.46}, "sites": [["Ag", "8f", 0.1609, 0.0209, 0.1883], ["Ag", "8f", 0.1813, 0.0323, 0.4796], ["Mg", "8f", 0.0069, 0.484, 0.8463], ["F", "4e", 0, 0.7618, 0.25], ["F", "8f", 0.0069, 0.2061, 0.4017], ["F", "8f", 0.131, 0.3811, 0.2541], ["F", "8f", 0.1347, 0.3212, 0.6005], ["F", "8f", 0.1637, 0.3575, 0.9195]]}}, "values": {"formation_energy_eV_per_atom": -2.203, "energy_above_hull_meV_per_atom": 70, "cohesive_energy_eV_per_atom": 3.72, "band_gap_eV": 0.0, "states_at_fermi_level_per_eV_per_atom": 0.43, "unenhanced_sommerfeld_coefficient_mJ_per_K2_per_mol_of_atoms": 1.01, "density_g_per_cm3": 5.19, "volume_Å3_per_atom": 13.88, "magnetic_order": "ferromagnetic", "kind_of_order_is_decided_in_this_method": false, "net_moment_μB_per_formula_unit": 1.0, "dimensions_of_bonding": 3, "is_polar": false, "nearest_neighbours_Å": {"Mg–F": 1.93, "Ag–F": 2.21}, "neighbours": {"Ag1": "6 F at 2.28 to 2.66 Å and 1 Ag at 3.10 Å", "Ag2": "6 F (5 at 2.21 to 2.47 and 1 at 2.85 Å) and 2 Ag at 2.93 and 3.10 Å [AgF₆ octahedron, uneven bonds, angles 76 to 107°]", "Mg": "6 F at 1.93 to 2.07 Å [MgF₆ octahedron, angles 76 to 102°]", "F1 and F3": "2 Mg at 2.03 to 2.07 Å (88 to 90° apart) and 2 Ag at 2.28 to 2.41 Å", "F2": "1 Mg at 1.97 Å and 3 Ag (1 at 2.21, 1 at 2.32 and 1 at 2.85 Å)", "F4 and F5": "1 Mg at 1.93 to 1.95 Å and 3 Ag at 2.26 to 2.66 Å"}, "shortest_distances_of_other_pairs_Å": {"Mg–Mg": 2.88, "Ag–Mg": 3.31}, "lowest_mixture_of_other_formulas": [{"formula": "AgMgF3", "space_group": "R-3c", "share_of_atoms": 0.667, "formation_energy_eV_per_atom": -2.775, "structure_is_from": "the Materials Project"}, {"formula": "Ag3F4", "space_group": "I-42d", "share_of_atoms": 0.233, "formation_energy_eV_per_atom": -1.241, "structure_is_by_analogy": true}, {"formula": "AgF2", "space_group": "Pbca", "share_of_atoms": 0.1, "formation_energy_eV_per_atom": -1.328, "structure_is_from": "the Materials Project"}], "energy_above_that_mixture_meV_per_atom": 70}, "notes_on_the_results": {"notes": ["DFT reaches this structure both by itself and after a learned potential has taken the relaxation's first steps. No distortion of lower symmetry was looked for, except any that an order of spins or orbitals brings, so the crystal may be unstable against one.", "Through its 6 F, Ag1 shares a face with 1 Ag, edges with 3 Mg, and corners with 6 Ag (Ag–F–Ag 106 to 127°) and 3 Mg. Through its 6 F, Ag2 shares a face with 1 Ag, edges with 3 Ag, and corners with 3 Ag (Ag–F–Ag 118 to 127°) and 6 Mg. Through its 6 F, Mg shares a face with 1 Mg, edges with 3 Ag, and corners with 9 Ag.", "The magnetic order is undecided, since the lowest states are too close to rank with confidence.", "Its Fermi level lies about 0.2 eV below a gap of about 2.0 eV, with 2 holes between them for every 30 atoms."]}, "run_times": {"relaxation_and_ground_state": ["The learned potential PET-MAD, first guess at the structure, which DFT may not use (30 atoms): 16 s on 4 vCPUs (AMD EPYC).", "r²SCAN single point, 58 runs: from 7 s (30 atoms, 50 k-points, light settings) to 69 s (30 atoms, 225 k-points, spin-polarised) on 16 vCPUs, summing to 33 min.", "r²SCAN relaxation, 2 runs (30 atoms, spin-polarised): 29 s (50 k-points, 6 steps) and 77 s (96 k-points, 9 steps) on 16 vCPUs (AMD EPYC).", "r²SCAN single point with band energies, 2 runs (30 atoms, 225 k-points, spin-polarised): 43 s (bands at 12 k-points) and 96 s (bands at 164 k-points) on 16 vCPUs (AMD EPYC).", "Together these used 9.8 vCPU-hours."]}}